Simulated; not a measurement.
{"formula": "Mg3In2Se6", "space_group": "R3", "property": "spin–orbit splittings at the band edges", "method": {"name": "r²SCAN with spin–orbit coupling", "program": "dft", "known_error": "In our tests on 11 semiconductors with no atom heavier than tellurium, r²SCAN's split-off energies were typically 5% under the measured ones (in Carrier and Wei, arXiv:cond-mat/0403409), while its gaps are usually too narrow, and its spin splittings have had only one test against measurement (Sakano et al., arXiv:1205.3005)."}, "notes": ["The bands, and so the gap, were made self-consistent with spin–orbit coupling, with no atom moved.", "The remaining notes are on the crystal's structure and ground state.", "The gap in r²SCAN+rVV10 is typically 20 to 30% too narrow, by our tests."], "caution": "Some of these results are doubtful; see the notes after them.", "structure": {"cell": {"a": 7.226, "c": 20.198}, "sites": [["Mg", "9b", 0.0021, 0.3171, 0], ["In", "3a", 0, 0, 0.1636], ["In", "3a", 0, 0, 0.4993], ["Se", "3a", 0, 0, 0.2941], ["Se", "3a", 0, 0, 0.6287], ["Se", "3a", 0, 0, 0.9525], ["Se", "9b", 0.0223, 0.3542, 0.4614]], "relaxed_in": "r²SCAN+rVV10", "starting_structure": "a calculated one, made by putting other elements into a structure from the Materials Project or the Crystallography Open Database and relaxing it with the learned potential PET-OMat"}, "values": {"r²SCAN_gap_without_the_coupling_eV": 1.53, "r²SCAN_gap_with_the_coupling_eV": 1.5, "valence_top_at": "Γ", "conduction_bottom_at": "Γ", "valence_spin_splitting_meV": 0, "valence_spin_splitting_coefficient_α_eV_Å": 0.05, "conduction_spin_splitting_meV": 0, "conduction_spin_splitting_coefficient_α_eV_Å": "under 0.05"}, "ground_state": {"method": "r²SCAN+rVV10", "program": "dft", "energy_above_hull_meV_per_atom": 39, "magnetic_order": "none"}, "notes_on_the_results": {"notes": ["Without the coupling, the valence edge at Γ has three levels within 377 meV. With it, the second pair of levels there lies 298 meV lower than the first, and the third 550 meV lower. The closest fit to one threefold level has a split-off energy of 308 meV. That doesn't count as a value, since levels so far apart may be unrelated, and fit by chance.", "Without the coupling, the conduction edge isn't a threefold level that lies clear of the other bands, so it gets no split-off energy.", "Spins at the valence edge: the band's two branches lie within 1 meV of each other. Near Γ they part by 2αk, with a linear coefficient α of 0.05 eV Å across [0 0 1] and next to nothing along it. The spins point towards the point or away from it, in a radial pattern. Their component along any one axis makes up at most 50% of their squared length, with each direction of k weighted by its splitting squared. Rashba's pattern makes up 3% of the spins' squared length, with the same weights.", "Spins at the conduction edge: the band's two branches lie within 1 meV of each other. Near Γ they have no splitting that is linear in k, or one with a coefficient under 0.05 eV Å. The fit gives about 0.043, which is too small to be resolved here."]}, "run_times": {"this_property": ["r²SCAN single point, 2 runs (11 atoms): 13 s (50 k-points) and 22 s (5×5×5 k-mesh) on 4 vCPUs (AMD EPYC).", "r²SCAN single point with band energies, 2 runs (11 atoms, 50 k-points): 13 s (bands at 3 k-points) and 26 s (bands at 36 k-points) on 4 vCPUs (AMD EPYC).", "r²SCAN+SOC single point with band energies (11 atoms, 50 k-points, with a search for the band edges over many further k-points): 47 s on 16 vCPUs (AMD EPYC).", "Together these used 17 vCPU-minutes."]}}